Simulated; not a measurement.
{"formula": "RbNiH3", "space_group": "P6_3/mmc", "property": "magnetic ground state among collinear orders", "method": {"name": "r²SCAN", "program": "dft", "known_error": "On insulators without a U in our tests, it told rightly whether a magnet has a net moment or is an antiferromagnet in 124 of 135, missed measured ordered moments by 0.4 μB on average, and gave an order to 9 of 22 that really have none. Its competing phases and elements may have used any of our builds. Put on one zero, their energies agreed within 0.13 meV per atom in nine of ten, but about one magnetic run in fifty ended in another state."}, "notes": ["The moments are spins alone, and a site's is that within a sphere whose radius is about 0.4 of its atom's shortest bond."], "caution": "Some of these results are doubtful; see the notes after them.", "structure": {"cell": {"a": 5.863, "c": 4.65}, "sites": [["Rb", "2c", "1/3", "2/3", 0.25], ["Ni", "2a", 0, 0, 0], ["H", "6h", 0.8803, 0.7606, 0.25]], "relaxed_in": "r²SCAN", "starting_structure": "a calculated one, made by putting other elements into a structure from the Materials Project or the Crystallography Open Database and relaxing it with the learned potential PET-OMat"}, "values": {"magnetic_order": "antiferromagnetic", "kind_of_order_is_decided_in_this_method": true, "net_moment_μB_per_formula_unit": 0.0, "site_moments_μB": {"Ni": [0.81, -0.81]}, "list_of_orders": [{"order": "the ground state's order (spins opposed in all of the Ni–Ni pairs at 2.33 Å and 2/3 at 5.87 Å)", "energy_meV_per_magnetic_atom": -93}, {"order": "spins opposed in all of the Ni–Ni pairs at 2.33 Å and none at 5.87 Å", "energy_meV_per_magnetic_atom": -91}, {"order": "no moments", "energy_meV_per_magnetic_atom": 0}]}, "ground_state": {"method": "r²SCAN", "program": "dft", "energy_above_hull_meV_per_atom": 0}, "notes_on_the_results": {"notes": ["By their coarse meshes of k-points, the list's energies can be several meV off.", "Spins are opposed in all of the Ni–Ni pairs at 2.32 Å. The spins form alternating (102) layers, 2.1 Å apart.", "This is the lowest state found from nine collinear starts. The list's distances and energies, per Ni, are from rougher runs with fewer k-points, on the structure relaxed from parallel spins. With the two compared states relaxed and with the full k-points, this state lies 101 meV per Ni below the state without moments. In the list, the state at 0 is a metal.", "Without a U, the gap in r²SCAN of a compound with moments on an open d shell can be several times too narrow."]}}